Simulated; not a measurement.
{"formula": "HfZrO4", "space_group": "P2_1", "property": "a dopant's or impurity's charge states, levels and formation energy", "of": {"defect": "interstitial Cr"}, "series": ["Guests between the atoms in HfZrO4 (P2_1)", "Cr between the atoms in different crystals"], "results": {"r²SCAN": {"method": {"name": "r²SCAN supercell at one k-point, searched from several starting structures in PBEsol, corrected for its size, and set against HSE06's band edges, with the energies of the states that are stable or nearly so from a larger supercell of 192 atoms", "program": "VASP 6.6.1 for the supercells and the alignment of the band edges, and our DFT code for the host's permittivities, gap in HSE06 and competing phases, with our own scripts for the search, the relaxations and the size correction", "known_error": "As it's run here, against 10 measured levels of interstitials (all in Si or Ge), this method was 0.08 eV off on average, or 7% of the gap (18% at worst), where guessing mid-gap is 27% off. Any that it didn't find in the gap (2) count as at its edge. That passed our mark. The tests of the method as it's run here weren't blind: the calculation, and our rules for which values count, were refined after results on those cases had been seen, though nothing was fitted to them. Formation energies were checked only for 8 interstitial 3d metals in Si, and were 0.43 eV (16%) from measured ones on average, and mostly too low.", "formation_energies": "They are VASP's, all shifted by under 0.01 eV, which is our DFT code's difference from it on single points at a charge of +3, each with its own elements. That is because VASP's PAW files here are lighter."}, "values": {"host_band_gap_in_HSE06_eV": 5.71, "stable_charges": [4, 3, 2, 1, 0, -1, -2], "further_charges_may_be_stable": true, "transition_levels": [{"charges": "+4/+3", "above_valence_band_eV": 0.98, "below_conduction_band_eV": 4.73}, {"charges": "+3/+2", "above_valence_band_eV": 3.31, "below_conduction_band_eV": 2.39}, {"charges": "+2/+1", "above_valence_band_eV": 3.77, "below_conduction_band_eV": 1.93}, {"charges": "+1/0", "above_valence_band_eV": 4.37, "below_conduction_band_eV": 1.33}, {"charges": "0/-1", "above_valence_band_eV": 4.45, "below_conduction_band_eV": 1.25}, {"charges": "-1/-2", "above_valence_band_eV": 4.82, "below_conduction_band_eV": 0.89}], "formation_energy_with_fermi_level_at_valence_band_top_eV": {"+4": -7.68, "+3": -6.7, "+2": -3.39, "+1": 0.39, "0": 4.76, "-1": 9.21, "-2": 14.03}, "formation_energy_with_fermi_level_in_mid_gap_eV": 1.86, "growth_for_these_energies": {"favours_the_defect": "most", "chemical_potentials_from_elements_at_0_K_eV": {"Cr": 0.0}, "in_equilibrium_with": ["elemental Cr"]}, "unpaired_electrons": {"+4": 2, "+3": 3, "+2": 2, "+1": null, "0": null, "-1": 1, "-2": 0}, "capture_of_a_carrier": {"charge_before": 2, "captures": "hole", "zero_phonon_line_eV": 3.31, "relaxation_energy_eV": 0.96, "mean_phonon_energy_meV": 63, "huang_rhys_factor": 15.2, "classical_barrier_to_nonradiative_capture_eV": 1.43, "emission_peak_if_radiative_eV": 2.35, "emission_width_at_300_K_eV": 0.63}}, "bader_charges": {"method": "Bader's partition of r²SCAN's density in our DFT code, on VASP's structures and spins, in units of e. They are usually much smaller than formal charges.", "by_the_cell's_charge": {"+6": {"guest": 2.22, "nearest_neighbours": [{"element": "O", "count": 6, "mean_charge": -1.13, "in_the_perfect_crystal": -1.36}]}, "+4": {"guest": 1.96, "nearest_neighbours": [{"element": "O", "count": 6, "mean_charge": -1.27, "in_the_perfect_crystal": -1.36}]}, "+3": {"guest": 1.74, "nearest_neighbours": [{"element": "O", "count": 6, "mean_charge": -1.32, "in_the_perfect_crystal": -1.36}]}, "+2": {"guest": 1.46, "nearest_neighbours": [{"element": "O", "count": 6, "mean_charge": -1.34, "in_the_perfect_crystal": -1.36}]}, "+1": {"guest": 1.15, "nearest_neighbours": [{"element": "O", "count": 6, "mean_charge": -1.35, "in_the_perfect_crystal": -1.36}]}, "0": {"guest": 0.89, "nearest_neighbours": [{"element": "O", "count": 5, "mean_charge": -1.36, "in_the_perfect_crystal": -1.36}]}, "−1": {"guest": 0.68, "nearest_neighbours": [{"element": "O", "count": 5, "mean_charge": -1.36, "in_the_perfect_crystal": -1.35}]}, "−2": {"guest": 0.52, "nearest_neighbours": [{"element": "Hf", "count": 1, "mean_charge": 2.45, "in_the_perfect_crystal": 2.73}, {"element": "O", "count": 5, "mean_charge": -1.36, "in_the_perfect_crystal": -1.35}]}}}, "second_code": {"method": "Our DFT code repeated the stable states in r²SCAN as single points on VASP's structures and spins, with its own PAW files and its own energies of the elements. It then searched each for a lower electronic state, with the spin free and the atoms held. The structures, the band edges, any change in a larger supercell and any hydrogen-like estimate are taken from the first calculation, so those aren't checked.", "levels_above_valence_band": {"(+4/+3)": {"VASP_eV": 0.98, "dft_eV": 1.0, "difference_as_percent_of_the_gap": 0.4}, "(+3/+2)": {"VASP_eV": 3.31, "dft_eV": 3.34, "difference_as_percent_of_the_gap": 0.5}, "(+2/+1)": {"VASP_eV": 3.77, "dft_eV": 3.8, "difference_as_percent_of_the_gap": 0.4}, "(+1/0)": {"VASP_eV": 4.37, "dft_eV": 4.36, "difference_as_percent_of_the_gap": -0.2}, "(0/−1)": {"VASP_eV": 4.45, "dft_eV": 4.42, "difference_as_percent_of_the_gap": -0.5}, "(−1/−2)": {"VASP_eV": 4.82, "dft_eV": 4.86, "difference_as_percent_of_the_gap": 0.7}}, "formation_energy_from_the_elements_in_mid_gap": {"VASP_eV": 1.85, "dft_eV": 1.86, "difference_as_percent": 0.2}, "search_by_charge": {"+6": "It found no state more than 0.05 eV lower.", "+4": "It found no state more than 0.05 eV lower.", "+3": "It found no state more than 0.05 eV lower.", "+2": "It found no state more than 0.05 eV lower.", "+1": "It found no state more than 0.05 eV lower.", "0": "It found no state more than 0.05 eV lower.", "−1": "It found no state more than 0.05 eV lower.", "−2": "It found no state more than 0.05 eV lower."}}, "g0w0": {"method": "Our DFT code ran G₀W₀ from r²SCAN, without spin–orbit coupling, on the host's own cell, with a k-mesh of 3×3×3, and on the defect's closed shells, with the supercell's 96 sites and one k-point. A closed shell's quasiparticle gives the level with the atoms held, and our own code corrects that for the cell's size, taking its charge as a point. VASP's energy of the relaxation that follows is added where an electron leaves, and subtracted where one arrives. A level that takes several electrons at once is the mean of its steps. These levels weren't converged in the cell's size or checked against measurements, and a d or f level can depend strongly on the functional from which G₀W₀ starts.", "host's_gap_eV": 6.01, "levels": {"(−1/−2)": {"r²SCAN's_level_as_percent_of_HSE06's_gap": 84, "G₀W₀'s_level_above_its_valence_band_eV": 4.82, "as_percent_of_its_gap": 80, "steps": [{"from_charge": -2, "to_charge": -1, "G₀W₀'s_level_with_the_atoms_held_eV": 4.14, "r²SCAN's_relaxation_energy_eV": 0.69, "change_in_a_larger_supercell_eV": -0.01}]}}}}, "HSE06": {"method": {"name": "HSE06 supercell at one k-point, with the atoms relaxed from where r²SCAN left them after a search in PBEsol, and also from where the other hybrid did, and corrected for its size, with r²SCAN's changes of energy in a larger supercell of 192 atoms", "program": "Our DFT code, after the semilocal runs in VASP 6.6.1, with our own scripts for the search, the relaxations and the size correction", "known_error": "As it's run here, against 9 measured levels of interstitials (all in Si or Ge), this method was 0.13 eV off on average, or 12% of the gap (28% at worst), where guessing mid-gap is 26% off. Any that it didn't find in the gap (2) count as at its edge. That missed our pass mark, since it lacked over a fifth of the levels. It gave no value for 1 more. The tests of the method as it's run here weren't blind: the calculation, and our rules for which values count, were refined after results on those cases had been seen, though nothing was fitted to them."}, "values": {"host_band_gap_eV": 5.74, "stable_charges": [4, 3, 2, 1, -1, -2], "further_charges_may_be_stable": true, "transition_levels": [{"charges": "+4/+3", "above_valence_band_eV": 0.66, "below_conduction_band_eV": 5.08}, {"charges": "+3/+2", "above_valence_band_eV": 3.41, "below_conduction_band_eV": 2.33}, {"charges": "+2/+1", "above_valence_band_eV": 3.99, "below_conduction_band_eV": 1.75}, {"charges": "+1/-1", "above_valence_band_eV": 4.59, "below_conduction_band_eV": 1.15}, {"charges": "-1/-2", "above_valence_band_eV": 5.09, "below_conduction_band_eV": 0.65}], "capture_of_a_carrier": {"charge_before": 2, "captures": "hole", "zero_phonon_line_eV": 3.41, "relaxation_energy_eV": 1.04, "mean_phonon_energy_meV": 65, "huang_rhys_factor": 15.8, "classical_barrier_to_nonradiative_capture_eV": 1.36, "emission_peak_if_radiative_eV": 2.37, "emission_width_at_300_K_eV": 0.66}}}, "DD-RSH-CAM": {"method": {"name": "DD-RSH-CAM supercell at one k-point, with the atoms relaxed from where r²SCAN left them after a search in PBEsol, and also from where the other hybrid did, and corrected for its size, with r²SCAN's changes of energy in a larger supercell of 192 atoms", "program": "Our DFT code, after the semilocal runs in VASP 6.6.1, with our own scripts for the search, the relaxations and the size correction", "known_error": "As it's run here, against 9 measured levels of interstitials (all in Si or Ge), this method was 0.23 eV off on average, or 20% of the gap (54% at worst), and mostly too high, where guessing mid-gap is 26% off. Any that it didn't find in the gap (2) count as at its edge. That missed our pass mark, since it lacked over a fifth of the levels. It gave no value for 1 more. The tests of the method as it's run here weren't blind: the calculation, and our rules for which values count, were refined after results on those cases had been seen, though nothing was fitted to them."}, "values": {"host_band_gap_eV": 6.72, "stable_charges": [4, 3, 2, 1, 0, -1, -2], "further_charges_may_be_stable": true, "transition_levels": [{"charges": "+4/+3", "above_valence_band_eV": 0.71, "below_conduction_band_eV": 6.01}, {"charges": "+3/+2", "above_valence_band_eV": 4.38, "below_conduction_band_eV": 2.34}, {"charges": "+2/+1", "above_valence_band_eV": 4.94, "below_conduction_band_eV": 1.78}, {"charges": "+1/0", "above_valence_band_eV": 5.39, "below_conduction_band_eV": 1.33}, {"charges": "0/-1", "above_valence_band_eV": 5.82, "below_conduction_band_eV": 0.9}, {"charges": "-1/-2", "above_valence_band_eV": 5.95, "below_conduction_band_eV": 0.77}], "capture_of_a_carrier": {"charge_before": 2, "captures": "hole", "zero_phonon_line_eV": 4.38, "relaxation_energy_eV": 2.37, "mean_phonon_energy_meV": 51, "huang_rhys_factor": 46.2, "classical_barrier_to_nonradiative_capture_eV": 0.43, "emission_peak_if_radiative_eV": 2.01, "emission_width_at_300_K_eV": 0.94}}}}, "agreement": "The functionals r²SCAN, HSE06 and DD-RSH-CAM agree that this defect can turn positive (a donor level) or negative (an acceptor level), but not on its charges: in r²SCAN and DD-RSH-CAM it is stable at a charge of +4, +3, +2, +1, 0, −1 and −2; in HSE06 at +4, +3, +2, +1, −1 and −2. A level counts here however deep it is, and needn't dope the crystal. Further charges may be stable in each. Of the levels that can be compared, (0/−1) differs most: r²SCAN and DD-RSH-CAM put it 78% and 87% of the way up their gaps, and differ by 9% of the gap. These results aren't independent: the hybrids start from r²SCAN's structures and spins, or from each other's, and try no other charge, and r²SCAN takes HSE06's band edges. At a charge of +2 the two hybrids ended in different structures. Each tried the other's only where its notes say so, and no value of r²SCAN's comes from either. At a charge of +2 their spins differ, with a net moment of 2 μB in r²SCAN, 2 μB in HSE06 and 4 μB in DD-RSH-CAM. At a charge of +1 their spins differ, with a net moment of 1 μB in r²SCAN, 1 μB in HSE06 and 3 μB in DD-RSH-CAM.", "formation_energy_from_the_elements_in_mid_gap": {"about": "The guest comes from its element at 0 K, and any atom that it replaces returns to its own, so no compound limits their chemical potentials. The Fermi level is in the middle of HSE06's gap, and each method has its own lowest charge there. The elements have r²SCAN's structures and magnetic orders in each method, but for weak moments and moves worth under 0.05 eV, and any change that r²SCAN found in a larger supercell is added in each. Unless it's noted otherwise, the r²SCAN and rev-vdW-DF2 values are VASP's, shifted by our DFT code's difference from it on single points in r²SCAN. The HSE06 value comes from the same code and supercells as its levels, with no dispersion forces. The rev-vdW-DF2 value comes from single points in VASP on r²SCAN's structures and spins, at each charge within 0.5 eV of the lowest in r²SCAN. HSE06's and rev-vdW-DF2's formation energies haven't been checked against measurements. HSE06's value rests on elemental Cr, and a hybrid is poorly suited to a magnetic metal.", "r²SCAN": {"program": "VASP, shifted towards our DFT code", "charge": 3, "energy_eV": 1.86}, "HSE06": {"program": "our DFT code", "charge": 3, "energy_eV": 1.58, "by_charge_with_fermi_level_at_valence_band_top_eV": {"+4": -7.69, "+3": -7.03, "+2": -3.62, "+1": 0.37, "−1": 9.55, "−2": 14.63}}, "rev-vdW-DF2": {"program": "VASP, shifted towards our DFT code", "charge": 3, "energy_eV": 2.73}, "agreement": {"on_the_sign": "they agree", "spread_eV": 1.15, "spread_as_percent_of_the_mean_size": 56}}, "explaining_quantities": {"about": "These are for the first supercell, and the charges that came out stable, except those whose energy is only an estimate. Each functional relaxes from the last one's structure, and stops once it's predicted to gain under 8 meV more (16 in r²SCAN, after its first step), so distances may be a few hundredths of an Å off its own minimum, or still the last one's. One k-point can split bonds that should be equal, by as much as 6% for a soft centre in a narrow gap, and so a splitting of that size doesn't show a real distortion. A guest's move off its site may be false too. Orbitals are Kohn–Sham ones at the supercell's one k-point, which misses the band edges, and count from that functional's own valence-band top with no correction for the cell's charge, so they aren't transition levels. The nearest atoms needn't all be bonded.", "host_band_edges_on_r²SCAN's_structure_with_the_mean_potentials_aligned": {"r²SCAN": {"valence_band_top_eV": 0.0, "conduction_band_bottom_eV": 4.57}, "HSE06": {"valence_band_top_eV": -0.73, "conduction_band_bottom_eV": 4.98}}, "host_static_permittivity_in_r²SCAN_principal_values": [20.5, 24.6, 25.8], "r²SCAN": {"moments_and_shares": "within VASP's atomic spheres", "by_charge": {"+6": {"is_settled": false, "nearest_atoms_Å": {"O": [1.71, 1.76, 1.76, 1.86, 1.86, 1.99]}, "largest_move_of_a_host_atom_Å": 0.98, "the_cell's_moment_μB": 0, "highest_filled_orbital": {"eV": -0.09, "percent_on_the_guest": 0}, "lowest_empty_orbital": {"eV": 0.76, "percent_on_the_guest": 66}}, "+4": {"nearest_atoms_Å": {"O": [1.83, 1.84, 1.87, 1.9, 1.95, 1.97]}, "largest_move_of_a_host_atom_Å": 0.74, "the_cell's_moment_μB": 2, "moment_on_the_guest_μB": 1.75, "highest_filled_orbital": {"eV": 0.14, "percent_on_the_guest": 55}, "lowest_empty_orbital": {"eV": 1.04, "percent_on_the_guest": 71}}, "+3": {"nearest_atoms_Å": {"O": [1.89, 1.93, 1.94, 1.95, 1.97, 1.99]}, "largest_move_of_a_host_atom_Å": 0.72, "the_cell's_moment_μB": 3, "moment_on_the_guest_μB": 2.46, "highest_filled_orbital": {"eV": 0.82, "percent_on_the_guest": 70}, "lowest_empty_orbital": {"eV": 3.49, "percent_on_the_guest": 55}}, "+2": {"nearest_atoms_Å": {"O": [1.93, 1.95, 1.97, 1.97, 2.03, 2.08]}, "largest_move_of_a_host_atom_Å": 0.61, "the_cell's_moment_μB": 2, "moment_on_the_guest_μB": 1.77, "highest_filled_orbital": {"eV": 2.62, "percent_on_the_guest": 60}, "lowest_empty_orbital": {"eV": 3.78, "percent_on_the_guest": 58}}, "+1": {"is_settled": false, "nearest_atoms_Å": {"O": [1.95, 1.97, 2.02, 2.03, 2.1, 2.19]}, "largest_move_of_a_host_atom_Å": 0.41, "the_cell's_moment_μB": 1, "moment_on_the_guest_μB": 0.96, "highest_filled_orbital": {"eV": 2.85, "percent_on_the_guest": 65}, "lowest_empty_orbital": {"eV": 4.39, "percent_on_the_guest": 41}}, "0": {"is_settled": false, "nearest_atoms_Å": {"O": [1.95, 1.97, 2.01, 2.02, 2.09]}, "largest_move_of_a_host_atom_Å": 0.31, "the_cell's_moment_μB": 2, "moment_on_the_guest_μB": 1.46, "highest_filled_orbital": {"eV": 3.25, "percent_on_the_guest": 56}, "lowest_empty_orbital": {"eV": 4.11, "percent_on_the_guest": 21}}, "-1": {"nearest_atoms_Å": {"O": [1.96, 2.01, 2.03, 2.02, 2.08]}, "largest_move_of_a_host_atom_Å": 0.39, "the_cell's_moment_μB": 1, "moment_on_the_guest_μB": 0.95, "highest_filled_orbital": {"eV": 3.09, "percent_on_the_guest": 56}, "lowest_empty_orbital": {"eV": 4.15, "percent_on_the_guest": 36}}, "-2": {"nearest_atoms_Å": {"O": [2.0, 2.01, 2.03, 2.08, 2.08], "Hf": [2.44], "Zr": [2.48]}, "largest_move_of_a_host_atom_Å": 0.45, "the_cell's_moment_μB": 0, "highest_filled_orbital": {"eV": 3.35, "percent_on_the_guest": 60}, "lowest_empty_orbital": {"eV": 4.62, "percent_on_the_guest": 1}}}}, "HSE06": {"moments_and_shares": "Hirshfeld's and Voronoi's, in our DFT code", "by_charge": {"+4": {"nearest_atoms_Å": {"O": [1.81, 1.82, 1.86, 1.89, 1.93, 1.95]}, "largest_move_of_a_host_atom_Å": 0.76, "the_cell's_moment_μB": 2, "moment_on_the_guest_μB": 1.77, "highest_filled_orbital": {"eV": -0.12, "percent_on_the_guest": 2}, "lowest_empty_orbital": {"eV": 2.45, "percent_on_the_guest": 67}}, "+3": {"nearest_atoms_Å": {"O": [1.89, 1.93, 1.93, 1.95, 1.96, 1.98]}, "largest_move_of_a_host_atom_Å": 0.72, "the_cell's_moment_μB": 3, "moment_on_the_guest_μB": 2.55, "highest_filled_orbital": {"eV": 0.3, "percent_on_the_guest": 49}, "lowest_empty_orbital": {"eV": 4.84, "percent_on_the_guest": 40}}, "+2": {"nearest_atoms_Å": {"O": [1.93, 1.96, 1.97, 1.98, 2.03, 2.08]}, "largest_move_of_a_host_atom_Å": 0.61, "the_cell's_moment_μB": 2, "moment_on_the_guest_μB": 1.8, "highest_filled_orbital": {"eV": 2.74, "percent_on_the_guest": 58}, "lowest_empty_orbital": {"eV": 5.27, "percent_on_the_guest": 36}}, "+1": {"nearest_atoms_Å": {"O": [1.95, 1.98, 2.03, 2.04, 2.1, 2.19]}, "largest_move_of_a_host_atom_Å": 0.4, "the_cell's_moment_μB": 1, "moment_on_the_guest_μB": 0.98, "highest_filled_orbital": {"eV": 3.05, "percent_on_the_guest": 62}, "lowest_empty_orbital": {"eV": 5.72, "percent_on_the_guest": 9}}, "-1": {"nearest_atoms_Å": {"O": [1.96, 2.02, 2.02, 2.03, 2.07]}, "largest_move_of_a_host_atom_Å": 0.39, "the_cell's_moment_μB": 1, "moment_on_the_guest_μB": 1.04, "highest_filled_orbital": {"eV": 3.56, "percent_on_the_guest": 30}, "lowest_empty_orbital": {"eV": 5.47, "percent_on_the_guest": 19}}, "-2": {"nearest_atoms_Å": {"O": [2.0, 2.02, 2.04, 2.07, 2.08], "Hf": [2.45], "Zr": [2.47]}, "largest_move_of_a_host_atom_Å": 0.46, "the_cell's_moment_μB": 0, "highest_filled_orbital": {"eV": 3.7, "percent_on_the_guest": 56}, "lowest_empty_orbital": {"eV": 5.8, "percent_on_the_guest": 1}}}}, "DD-RSH-CAM": {"moments_and_shares": "Hirshfeld's and Voronoi's, in our DFT code", "by_charge": {"+4": {"nearest_atoms_Å": {"O": [1.81, 1.81, 1.87, 1.88, 1.9, 1.94]}, "largest_move_of_a_host_atom_Å": 0.76, "the_cell's_moment_μB": 2, "moment_on_the_guest_μB": 1.84, "highest_filled_orbital": {"eV": -0.12, "percent_on_the_guest": 0}, "lowest_empty_orbital": {"eV": 3.7, "percent_on_the_guest": 68}}, "+3": {"nearest_atoms_Å": {"O": [1.9, 1.93, 1.94, 1.95, 1.96, 1.96]}, "largest_move_of_a_host_atom_Å": 0.73, "the_cell's_moment_μB": 3, "moment_on_the_guest_μB": 2.65, "highest_filled_orbital": {"eV": -0.08, "percent_on_the_guest": 6}, "lowest_empty_orbital": {"eV": 6.3, "percent_on_the_guest": 25}}, "+2": {"nearest_atoms_Å": {"O": [1.91, 1.93, 1.96, 1.98, 2.21]}, "largest_move_of_a_host_atom_Å": 0.36, "the_cell's_moment_μB": 4, "moment_on_the_guest_μB": 3.35, "highest_filled_orbital": {"eV": 1.7, "percent_on_the_guest": 58}, "lowest_empty_orbital": {"eV": 6.23, "percent_on_the_guest": 18}}, "+1": {"nearest_atoms_Å": {"O": [1.93, 1.94, 1.97, 1.98, 2.14]}, "largest_move_of_a_host_atom_Å": 0.32, "the_cell's_moment_μB": 3, "moment_on_the_guest_μB": 3.04, "highest_filled_orbital": {"eV": 4.12, "percent_on_the_guest": 23}, "lowest_empty_orbital": {"eV": 6.53, "percent_on_the_guest": 11}}, "0": {"nearest_atoms_Å": {"O": [1.94, 1.96, 1.97, 1.97, 2.1]}, "largest_move_of_a_host_atom_Å": 0.31, "the_cell's_moment_μB": 2, "moment_on_the_guest_μB": 2.75, "highest_filled_orbital": {"eV": 4.33, "percent_on_the_guest": 17}, "lowest_empty_orbital": {"eV": 6.64, "percent_on_the_guest": 11}}, "-1": {"nearest_atoms_Å": {"O": [1.95, 2.02, 2.03, 2.04, 2.05]}, "largest_move_of_a_host_atom_Å": 0.36, "the_cell's_moment_μB": 1, "moment_on_the_guest_μB": 1.5, "highest_filled_orbital": {"eV": 4.12, "percent_on_the_guest": 42}, "lowest_empty_orbital": {"eV": 6.51, "percent_on_the_guest": 13}}, "-2": {"nearest_atoms_Å": {"O": [1.99, 2.01, 2.04, 2.06, 2.07], "Hf": [2.46], "Zr": [2.48]}, "largest_move_of_a_host_atom_Å": 0.39, "the_cell's_moment_μB": 0, "moment_on_the_guest_μB": 1.31, "highest_filled_orbital": {"eV": 4.91, "percent_on_the_guest": 23}, "lowest_empty_orbital": {"eV": 6.79, "percent_on_the_guest": 1}}}}}, "structure": {"host": {"relaxed_in": "r²SCAN", "relaxed_by": "our DFT code", "cell": {"a": 5.051, "b": 5.078, "c": 5.266, "beta": 90.03}, "sites": [["Hf", "2a", 0.2324, 0, 0.032], ["Zr", "2a", 0.234, 0.501, 0.4687], ["O", "2a", 0.0368, 0.2497, 0.7328], ["O", "2a", 0.0386, 0.7501, 0.7708], ["O", "2a", 0.428, 0.1385, 0.3663], ["O", "2a", 0.4337, 0.6431, 0.1328]], "starting_structure": "an ordered model of a disordered alloy, made by putting other elements into a structure from the Materials Project or the Crystallography Open Database and relaxing it with the learned potential PET-OMat"}, "defect_in_r²SCAN": {"supercell_vectors_Å": [[-0.005, 0.0, 10.532], [10.099, 0.0, 5.265], [-0.002, 10.155, 5.266]], "the_16_nearest_atoms_from_the_guest_by_charge_Å": {"+6, not settled": [["O", -1.0, -0.9, -1.05], ["O", 1.15, 0.83, -1.04], ["O", -1.13, 1.35, 0.02], ["O", 1.33, -1.28, 0.19], ["O", -0.88, -0.85, 1.4], ["O", 0.94, 0.93, 1.48], ["Zr", 0.0, -0.02, -2.78], ["Hf", -2.76, 0.08, 0.93], ["Hf", 2.79, 0.16, 0.91], ["Hf", 0.2, -2.76, 1.13], ["Hf", -0.11, 2.83, 1.23], ["O", -1.44, 1.44, 2.44], ["O", 1.06, -1.76, -2.57], ["O", 1.02, -1.65, 2.78], ["Zr", -0.05, 0.15, 3.39], ["O", -1.43, 1.43, -2.93]], "+4": [["O", -0.82, 0.99, -1.29], ["O", -1.25, -1.34, 0.01], ["O", 1.2, -0.9, 1.12], ["O", 1.17, 1.44, 0.42], ["O", 1.15, -0.85, -1.33], ["O", -1.31, 0.82, 1.22], ["Zr", 0.22, 0.23, 2.66], ["Hf", -2.7, 0.29, -0.51], ["Hf", 0.07, -2.69, -0.87], ["Hf", 2.78, 0.23, -0.49], ["O", 1.59, 1.51, -2.1], ["Hf", 0.31, 2.89, -0.89], ["Zr", 0.23, 0.18, -3.15], ["O", -0.78, -1.69, -2.56], ["O", -0.81, -1.58, 2.83], ["O", -1.37, 3.53, 0.06]], "+3": [["O", -0.89, 1.01, -1.32], ["O", 1.25, -0.94, 1.13], ["O", 1.2, 1.46, 0.44], ["O", -1.35, -1.42, 0.0], ["O", 1.15, -0.87, -1.33], ["O", -1.33, 0.81, 1.24], ["Zr", 0.23, 0.2, 2.62], ["Hf", -2.68, 0.25, -0.51], ["Hf", 2.75, 0.2, -0.46], ["Hf", 0.05, -2.67, -0.85], ["Hf", 0.28, 2.85, -0.88], ["O", 1.57, 1.48, -2.09], ["Zr", 0.21, 0.17, -3.12], ["O", -0.79, -1.71, -2.58], ["O", -0.82, -1.61, 2.82], ["O", -1.4, 3.51, 0.07]], "+2": [["O", -0.88, 1.06, -1.36], ["O", 1.34, -0.96, 1.05], ["O", 1.21, 1.49, 0.46], ["O", -1.34, -1.45, -0.01], ["O", -1.39, 0.86, 1.2], ["O", 1.24, -0.88, -1.42], ["Zr", 0.26, 0.22, 2.44], ["Hf", -2.64, 0.28, -0.51], ["Hf", 0.12, -2.6, -0.9], ["Hf", 2.74, 0.21, -0.45], ["Hf", 0.28, 2.86, -0.88], ["O", 1.58, 1.5, -2.09], ["Zr", 0.23, 0.2, -3.13], ["O", -0.76, -1.69, -2.61], ["O", -0.77, -1.6, 2.76], ["O", -1.39, 3.53, 0.05]], "+1, not settled": [["O", -0.91, 1.11, -1.32], ["O", 1.33, -0.99, 1.07], ["O", 1.21, 1.5, 0.6], ["O", -1.39, -1.47, 0.12], ["O", -1.39, 0.93, 1.27], ["O", 1.37, -0.9, -1.45], ["Zr", 0.26, 0.22, 2.46], ["Hf", 0.19, -2.46, -0.75], ["Hf", -2.61, 0.28, -0.39], ["Hf", 2.7, 0.24, -0.33], ["O", 1.57, 1.54, -1.97], ["Hf", 0.26, 2.87, -0.75], ["Zr", 0.22, 0.24, -3.03], ["O", -0.76, -1.63, -2.5], ["O", -0.77, -1.59, 2.85], ["O", -1.41, 3.56, 0.16]], "0, not settled": [["O", -0.86, 1.11, -1.35], ["O", 1.38, -1.12, 0.86], ["O", 1.29, 1.42, 0.61], ["O", -1.29, -1.55, 0.09], ["O", -1.37, 0.86, 1.32], ["Zr", 0.37, 0.13, 2.42], ["Hf", -2.52, 0.19, -0.41], ["Hf", 0.42, -2.43, -0.79], ["Hf", 2.75, 0.13, -0.41], ["O", 1.88, -1.18, -1.82], ["Hf", 0.36, 2.79, -0.76], ["O", 1.68, 1.44, -1.94], ["Zr", 0.35, 0.12, -2.99], ["O", -0.59, -1.72, -2.53], ["O", -0.62, -1.7, 2.81], ["O", -1.3, 3.47, 0.17]], "-1": [["O", -0.81, 1.1, 1.4], ["O", 1.39, -1.15, -0.89], ["O", 1.31, 1.39, -0.67], ["O", -1.26, -1.58, -0.12], ["O", -1.29, 0.87, -1.38], ["Hf", 0.42, 0.1, -2.41], ["Zr", -2.46, 0.15, 0.42], ["Zr", 0.5, -2.4, 0.82], ["Zr", 2.69, 0.06, 0.44], ["Zr", 0.37, 2.74, 0.77], ["Hf", 0.41, 0.04, 2.89], ["O", 1.74, 1.42, 1.98], ["O", 2.01, -1.26, 1.98], ["O", -0.6, -1.74, 2.56], ["O", -0.61, -1.69, -2.8], ["O", -1.31, 3.41, -0.18]], "-2": [["O", -0.88, 1.11, 1.42], ["O", 1.37, -1.17, -0.89], ["O", 1.3, 1.38, -0.73], ["O", -1.29, -1.62, -0.18], ["O", -1.3, 0.85, -1.38], ["Hf", 0.39, 0.07, -2.41], ["Zr", -2.44, 0.11, 0.43], ["Zr", 0.44, -2.41, 0.8], ["Zr", 2.65, 0.06, 0.44], ["Zr", 0.37, 2.65, 0.76], ["Hf", 0.39, 0.0, 2.82], ["O", 1.77, 1.42, 2.01], ["O", 1.98, -1.28, 1.97], ["O", -0.63, -1.79, 2.56], ["O", -0.63, -1.71, -2.82], ["O", -1.32, 3.38, -0.18]]}}}, "notes": {"on all the methods": ["Charges from +6 to −2 were calculated, in a supercell of 96 atoms whose images lie 10.5 Å apart. There, at one mean-value k-point, away from Γ, VASP relaxed 209 defect structures with PBEsol, and then, with r²SCAN, the best at each charge that the defect held. A relaxation stops, often at its first step in the second functional, once it is predicted to gain under 4 meV more in the first or 8 meV in the second (16 after its first step), and that gain is counted. One that runs out of steps may have up to 50 meV left. The size correction (after Kumagai and Oba) uses a static permittivity of 20 to 26 by axis. Of the structures in PBEsol, 100 began from random places, at charges of +6, +5, +4, +3, +2, +1, 0, −1 and −2, and three of these came to no usable end. Where PBEsol left other forms near the best there, the lowest few were relaxed in r²SCAN too. Last, ten in PBEsol began from the best structure of a nearby charge. That stage found no clearly lower state that is counted. Since the first supercell's size can decide between close structures, five more of them, at charges of +5, +4, +3 and −1, were relaxed in r²SCAN in a larger one too. No clearly lower state came of that.", "Only its likeliest places and some random ones were calculated, so a lower one may have been missed.", "A guest that takes a host atom's site, and leaves that atom between the others, can count as this defect too, but the search often misses such forms. The values aren't compared with those of the two as separate defects, which may cost less.", "Only the nearest neighbours are listed, so longer bonds may be left out.", "Every value leaves out spin–orbit coupling, which in r²SCAN narrows the host's gap by 0.03 eV (1%).", "The host was relaxed with its symmetry kept. On a coarser k-mesh that both codes took, VASP's gap with the supercell's PAW files differs from our DFT code's in HSE06 by −0.027 eV (−0.5%), and in DD-RSH-CAM by −0.045 eV (−0.7%). The conduction-band bottom is set by our DFT code's gap, so depths below it from VASP's cells would change by as much against VASP's own.", "DD-RSH-CAM's share of exact exchange comes from the electronic permittivity in r²SCAN, and wasn't made self-consistent. Fitted to the screening in the random-phase approximation on r²SCAN's bands, its inverse range is 1.51 Å⁻¹.", "The search can still miss a lower structure. In 91 settled defects of a random sample, twelve further random starting structures at each charge that they held lowered the least energy at some Fermi level by over 0.1 eV in 11, in r²SCAN's first supercell. The median of those falls was 0.4 eV (17% of the gap), and the largest 1.9 eV. Counting unstable charges too, 27 of 424 states fell by over 0.1 eV. This record's values include no such further random structures.", "To scale any error here, 0.1 eV is 1.8% of this crystal's gap in HSE06. The tests and other runs of ours that the methods' notes cite mostly used earlier builds of the programs."], "on r²SCAN": ["Aligned by the mean electrostatic potential, HSE06's valence-band top lies 0.73 eV below r²SCAN's, and its conduction-band bottom 0.41 eV above r²SCAN's, whose gap is 4.57 eV with the supercell's settings. Unless it is said below, a deep level stays put while those edges move, so its depth changes by that edge's shift.", "With r²SCAN, VASP also relaxed the states that are stable or nearly so in a larger supercell, of 192 atoms whose images lie 14.3 Å apart, and corrected them likewise. That changed their energies by +0.88 eV at +5, +0.37 eV at +4, +0.25 eV at +3, +0.11 eV at +2, +0.02 eV at +1, −0.02 eV at 0, −0.01 eV at −1 and −0.01 eV at −2. One more state was run in that cell, but at a charge of +6, not every run there finished and came to rest, so its energy is less sure. The results include those changes, while the structures and the relaxation that follows a capture are the first cell's. Any other charge takes the change of the nearest one that was repeated. Counting from the valence-band top, the first cell alone gave (+6/+5) at 0.34 eV; (+5/+4) at 0.73 eV; (+4/+3) at 1.10 eV; (+3/+2) at 3.45 eV; (+2/+1) at 3.86 eV; (+1/0) at 4.41 eV; (0/−1) at 4.44 eV; (−1/−2) at 4.82 eV. Not all of that is settled. A still larger cell might move (+6/+4), (+4/+3), (+3/+2) and the formation energy by up to as much again, either way.", "At a charge of +4, with two unpaired electrons and 91% of the atoms' spin on one Cr, it has 6 O at 1.83 to 1.97 Å, and one O atom has moved 0.7 Å towards it. At a charge of +3, with three unpaired electrons and 92% of the atoms' spin on one Cr, it has 6 O at 1.89 to 1.99 Å, and one O atom has moved 0.7 Å towards it. At a charge of +2, with two unpaired electrons and 88% of the atoms' spin on one Cr, it has 6 O at 1.93 to 2.08 Å. At a charge of +6, it has 6 O at 1.71 to 1.99 Å, and 3 O atoms have moved 0.8 to 1.0 Å off their sites. At a charge of +1, with one unpaired electron and 82% of the atoms' spin on one Cr, it has 6 O at 1.95 to 2.19 Å.", "At a charge of +2 the defect can capture a hole from the valence-band top, which frees 3.31 eV. The atoms then move, by 3.0 amu^½ Å in mass-weighted distance, and give 0.96 eV to phonons, so the emission peaks at 2.35 eV. Of that relaxation, 0.36 eV is the correction for the cell's size, mostly for the ions' polarisation beyond it. The motion and its forces are only those within the cell. By the forces that set off that motion, the phonons' mean energy is 63 meV, and so the Huang–Rhys factor is 15. That makes the band 0.58 eV wide at half its height in the cold, and 0.63 eV at 300 K. The two states' parabolas cross 1.4 eV up, which is the classical barrier to capture without light. Any error in HSE06's gap passes into these energies. Stiff modes rule the phonons' mean energy, so the Huang–Rhys factor is a lower bound. This isn't the light of a transition within Cr's own d or f shells, which wasn't calculated. The hole is taken from its band's edge, though by this method it first traps itself in this crystal, by 0.58 eV, which would lower the zero-phonon line by as much. In our tests of an earlier version of this method in GaN, emission peaks were 0.15 to 0.9 eV too low, or 4 to 26% of its gap.", "Where Cr has a partly filled d or f shell, its levels are less sure, since r²SCAN misplaces such a shell. The spin isn't settled, since in the first supercell, with three unpaired electrons the charge of +1 lies only about 0.07 eV higher than with one; and with no unpaired electrons the charge of 0 lies only about 0.13 eV higher than with two. At a charge of +6 the correction for the cell's size is 3.3 eV. It takes the charge as a point, and hasn't been tested here at so high a charge, so what rests on that state is less sure than usual.", "At a charge of +6 the larger supercell gave no usable energy for its lowest state, so that charge's energy and levels aren't settled. At a charge of +6 the atoms that have moved form a chain of bonds from the defect to its own image, and that structure has no energy from a larger supercell. In r²SCAN, 58 other states with such a chain rose in one by a median of 0.4 eV (6% of the gap) more than is usual for their crystal and charge, so the energy and levels at that charge aren't settled. Whether a charge more positive than +4 is stable isn't known, since that turns on an energy that this method can't give.", "These numbers aren't settled, and are only for information. With the Fermi level at the valence-band top, the formation energy came out at −8.24 eV at a charge of +6 and −7.90 eV at +5. Counted from the valence-band top, the runs put the level (+6/+4) at 0.28 eV.", "With the Fermi level less than 2.23 eV above the valence-band top its energy is below zero, so it would form until it had pushed the Fermi level back.", "The size correction reaches 1.8 eV in the first supercell, so the energy at a charge of +4 is less sure. The charge 0 is stable by only 0.04 eV, which is within this method's error, so it may not be stable at all. Its structure at a charge of 0, −1 and −2 isn't described here, and may differ by bonds that are broken or made. HSE06 often makes so wide a gap too narrow, by a few tenths of an eV or, in the widest, by over 2 eV, so levels may lie further from one edge or both than is given, and one just inside the true gap may be missed. The edges' error also passes into the formation energies of charged states, and of those with a shallow or localised carrier.", "The chemical potentials rest on energies at 0 K in r²SCAN, by our DFT code, of the elements, the host and any competing phases, each relaxed within its symmetry and searched for lower magnetic states in small cells. Those phases were picked from lists of known and predicted crystals by earlier calculations and learned potentials' estimates, so one may have been missed. Unmeasured cells that seem to be only the host with a little of the guest weren't counted."], "on HSE06": ["Our DFT code then relaxed the perfect cell and 15 of the defect's structures in HSE06, on the same lattice. The perfect cell's atoms moved by up to 0.02 Å, which gained 0.13 eV, and the defect's structures were given the same moves beforehand. The valence-band top and the gap of 5.74 eV are HSE06's by our DFT code for the crystal's own cell, whose atoms were relaxed likewise, but on a k-mesh and with its symmetry kept. That widened the gap by 0.03 eV.", "The study in r²SCAN has these doubts. At a charge of +6 the larger supercell gave no usable energy for its lowest state, so that charge's energy and levels aren't settled. At a charge of +6 the atoms that have moved form a chain of bonds from the defect to its own image, and that structure has no energy from a larger supercell. In r²SCAN, 58 other states with such a chain rose in one by a median of 0.4 eV (6% of the gap) more than is usual for their crystal and charge, so the energy and levels at that charge aren't settled. Whether a charge more positive than +4 is stable isn't known, since that turns on an energy that this method can't give. The hybrid started only from its structures and what those became in the other hybrid, so a level beside a charge of +6 isn't settled here either.", "At each structure's end our DFT code searched for a lower electronic state, with the net spin free. The atoms were held in that search, so it can miss a state that is lower only once they have moved. For the states that count it found none more than 0.03 eV lower.", "At a charge of +2 the defect was also relaxed from the structure and spin that it has in DD-RSH-CAM, which gave no clearly lower state that it holds tightly. At a charge of +1 the defect was also relaxed from the structure and spin that it has in DD-RSH-CAM, which gave no clearly lower state that it holds tightly. At a charge of −2 the defect was also relaxed from the structure and spin that it has in DD-RSH-CAM, which gave no clearly lower state that it holds tightly.", "With r²SCAN, VASP also relaxed the states that are stable or nearly so in a larger supercell, of 192 atoms whose images lie 14.3 Å apart, and corrected them likewise. That changed their energies by +0.88 eV at +5, +0.37 eV at +4, +0.25 eV at +3, +0.11 eV at +2, +0.02 eV at +1, −0.02 eV at 0, −0.01 eV at −1 and −0.01 eV at −2. One more state was run in that cell, but at a charge of +6, not every run there finished and came to rest, so its energy is less sure. HSE06 wasn't run in that cell, and its energies at those charges are given the same changes. A still larger cell might move a level by up to as much again, either way. Any other charge takes the change of the nearest one that was repeated.", "As the Fermi level rises through the gap, the defect's charge goes from +4 to +3, then +2, then +1, then −1, then −2. (+4/+3) lies 0.66 eV above the valence-band top and 5.08 eV below the conduction-band bottom. (+3/+2) lies 3.41 eV above the valence-band top and 2.33 eV below the conduction-band bottom. (+2/+1) lies 3.99 eV above the valence-band top and 1.75 eV below the conduction-band bottom. (+1/−1) lies 4.59 eV above the valence-band top and 1.15 eV below the conduction-band bottom. It takes more than one electron at once, but there the charge 0 lies 0.05 eV higher, so near that a negative U isn't shown. (−1/−2) lies 5.09 eV above the valence-band top and 0.65 eV below the conduction-band bottom.", "Counting from the valence-band top, the study from r²SCAN's energies, in HSE06's gap of 5.71 eV on r²SCAN's structure, has (+6/+4) at 0.28 eV; (+4/+3) at 0.98 eV; (+3/+2) at 3.31 eV; (+2/+1) at 3.77 eV; (+1/0) at 4.37 eV; (0/−1) at 4.45 eV; (−1/−2) at 4.82 eV. Not all of that study's levels are settled.", "At a charge of +4, with two unpaired electrons and 88% of the atoms' spin on one Cr, it has 6 O at 1.81 to 1.95 Å, and one O atom has moved 0.8 Å towards it. At a charge of +3, with three unpaired electrons and 85% of the atoms' spin on one Cr, it has 6 O at 1.89 to 1.98 Å, and one O atom has moved 0.7 Å towards it. At a charge of +2, with two unpaired electrons and 85% of the atoms' spin on one Cr, it has 6 O at 1.93 to 2.08 Å. At a charge of +1, with one unpaired electron and 82% of the atoms' spin on one Cr, it has 6 O at 1.95 to 2.19 Å. At a charge of −1, with one unpaired electron and 84% of the atoms' spin on one Cr, it has 5 O at 1.96 to 2.07 Å.", "The defect's own relaxation in HSE06 gained 0.16 eV at +6, 0.09 eV at +5, 0.04 eV at +4, 0.02 eV at +3, 0.02 eV at +2, 0.01 eV at +1, 0.01 eV at 0, 0.02 eV at −1 and 0.03 eV at −2.", "At a charge of +2 the defect can capture a hole from the valence-band top, which frees 3.41 eV. The atoms then move, by 2.8 amu^½ Å in mass-weighted distance, and give 1.04 eV to phonons, so the emission peaks at 2.37 eV. Of that relaxation, 0.36 eV is the correction for the cell's size, mostly for the ions' polarisation beyond it. The motion and its forces are only those within the cell. By the forces that set off that motion, the phonons' mean energy is 65 meV, and so the Huang–Rhys factor is 16. That makes the band 0.61 eV wide at half its height in the cold, and 0.66 eV at 300 K. The two states' parabolas cross 1.4 eV up, which is the classical barrier to capture without light. Any error in HSE06's gap passes into these energies. Stiff modes rule the phonons' mean energy, so the Huang–Rhys factor is a lower bound. This isn't the light of a transition within Cr's own d or f shells, which wasn't calculated. This hybrid's light, as it's calculated here, wasn't checked against measurement.", "Where Cr has a partly filled d or f shell, its levels are less sure, since its starting structures and spins come from semilocal functionals, and a hybrid too can misplace such a shell.", "HSE06 often makes so wide a gap too narrow, by a few tenths of an eV or, in the widest, by over 2 eV, so levels may lie further from one edge or both than is given, and one just inside the true gap may be missed."], "on DD-RSH-CAM": ["Our DFT code then relaxed the perfect cell and 13 of the defect's structures in DD-RSH-CAM, on the same lattice. The perfect cell's atoms moved by up to 0.06 Å, which gained 0.25 eV, and the defect's structures were given the same moves beforehand. The valence-band top and the gap of 6.72 eV are DD-RSH-CAM's by our DFT code for the crystal's own cell, whose atoms were relaxed likewise, but on a k-mesh and with its symmetry kept. That widened the gap by 0.06 eV. DD-RSH-CAM's share of exact exchange falls from 100% at short range to 20% at long range, which is the inverse of the crystal's electronic permittivity, and is half way between at 0.3 Å. Where a band edge is made of d levels whose shell isn't full, DD-RSH-CAM's gap can be far too wide: by 1 to 3 eV in the monoxides from MnO to NiO (Liu et al., 2020, J. Phys.: Condens. Matter 32, 015502). In our tests it is 0.7 eV too wide in TiO₂, whose shell is empty, and in LiCoO₂, whose cobalt has no moment, it is 6.5 eV where HSE06 gives 4.2.", "The study in r²SCAN has these doubts. At a charge of +6 the larger supercell gave no usable energy for its lowest state, so that charge's energy and levels aren't settled. At a charge of +6 the atoms that have moved form a chain of bonds from the defect to its own image, and that structure has no energy from a larger supercell. In r²SCAN, 58 other states with such a chain rose in one by a median of 0.4 eV (6% of the gap) more than is usual for their crystal and charge, so the energy and levels at that charge aren't settled. Whether a charge more positive than +4 is stable isn't known, since that turns on an energy that this method can't give. The hybrid started only from its structures and what those became in the other hybrid, so a level beside a charge of +6 isn't settled here either.", "At each structure's end our DFT code searched for a lower electronic state, with the net spin free. The atoms were held in that search, so it can miss a state that is lower only once they have moved. At a charge of −2 the state that counts is that search's, with opposed moments and no net spin, and lies 0.19 eV below the state with no net spin from which the search began, which is part of its gain on relaxing.", "At a charge of −2 the defect was also relaxed from the structure and spin that it has in HSE06, which gave no clearly lower state that it holds tightly.", "With r²SCAN, VASP also relaxed the states that are stable or nearly so in a larger supercell, of 192 atoms whose images lie 14.3 Å apart, and corrected them likewise. That changed their energies by +0.88 eV at +5, +0.37 eV at +4, +0.25 eV at +3, +0.11 eV at +2, +0.02 eV at +1, −0.02 eV at 0, −0.01 eV at −1 and −0.01 eV at −2. One more state was run in that cell, but at a charge of +6, not every run there finished and came to rest, so its energy is less sure. DD-RSH-CAM wasn't run in that cell, and its energies at those charges are given the same changes. A still larger cell might move a level by up to as much again, either way. Any other charge takes the change of the nearest one that was repeated.", "As the Fermi level rises through the gap, the defect's charge goes from +4 to +3, then +2, then +1, then 0, then −1, then −2. (+4/+3) lies 0.71 eV above the valence-band top and 6.01 eV below the conduction-band bottom. (+3/+2) lies 4.38 eV above the valence-band top and 2.34 eV below the conduction-band bottom. (+2/+1) lies 4.94 eV above the valence-band top and 1.78 eV below the conduction-band bottom. (+1/0) lies 5.39 eV above the valence-band top and 1.33 eV below the conduction-band bottom. (0/−1) lies 5.82 eV above the valence-band top and 0.90 eV below the conduction-band bottom. (−1/−2) lies 5.95 eV above the valence-band top and 0.77 eV below the conduction-band bottom.", "Counting from the valence-band top, the study from r²SCAN's energies, in HSE06's gap of 5.7 eV, has (+6/+4) at 0.28 eV; (+4/+3) at 0.98 eV; (+3/+2) at 3.31 eV; (+2/+1) at 3.77 eV; (+1/0) at 4.37 eV; (0/−1) at 4.45 eV; (−1/−2) at 4.82 eV. That puts (+6/+4) 5.42 eV, (+4/+3) 4.73 eV, (+3/+2) 2.39 eV, (+2/+1) 1.93 eV, (+1/0) 1.33 eV, (0/−1) 1.25 eV and (−1/−2) 0.89 eV below HSE06's conduction-band bottom. Not all of that study's levels are settled.", "At a charge of +4, with two unpaired electrons and 91% of the atoms' spin on one Cr, it has 6 O at 1.81 to 1.94 Å, and one O atom has moved 0.8 Å towards it. At a charge of +3, with three unpaired electrons and 88% of the atoms' spin on one Cr, it has 6 O at 1.90 to 1.96 Å, and one O atom has moved 0.7 Å towards it. At a charge of +2, with four unpaired electrons and 84% of the atoms' spin on one Cr, it has 5 O at 1.91 to 2.21 Å. At a charge of +1, with three unpaired electrons and 75% of the atoms' spin on one Cr, it has 5 O at 1.93 to 2.14 Å. At a charge of 0, with two unpaired electrons and 70% of the atoms' spin on one Cr, it has 5 O at 1.94 to 2.10 Å.", "At a charge of +6 it can rearrange, but the best such structure that was found misses being stable by 0.61 eV where it comes nearest: it has 5 O at 1.63 to 1.88 Å, and one Zr atom has moved 1.0 Å away from it.", "The defect's own relaxation in DD-RSH-CAM gained 0.49 eV at +6, 0.31 eV at +5, 0.16 eV at +4, 0.13 eV at +3, 0.14 eV at +2, 0.17 eV at +1, 0.46 eV at 0, 0.08 eV at −1 and 0.28 eV at −2.", "At a charge of +2 the defect can capture a hole from the valence-band top, which frees 4.38 eV. The atoms then move, by 6.5 amu^½ Å in mass-weighted distance, and give 2.37 eV to phonons, so the emission peaks at 2.01 eV. Of that relaxation, 0.50 eV is the correction for the cell's size, mostly for the ions' polarisation beyond it. The motion and its forces are only those within the cell. By the forces that set off that motion, the phonons' mean energy is 51 meV, and so the Huang–Rhys factor is 46. That makes the band 0.82 eV wide at half its height in the cold, and 0.94 eV at 300 K. The two states' parabolas cross 0.43 eV up, which is the classical barrier to capture without light. Any error in DD-RSH-CAM's gap passes into these energies. Stiff modes rule the phonons' mean energy, so the Huang–Rhys factor is a lower bound. This isn't the light of a transition within Cr's own d or f shells, which wasn't calculated. This hybrid's light, as it's calculated here, wasn't checked against measurement.", "Where Cr has a partly filled d or f shell, its levels are less sure, since its starting structures and spins come from semilocal functionals, and a hybrid too can misplace such a shell.", "The charge −1 is stable by only 0.06 eV, which is within this method's error, so it may not be stable at all."]}, "run_times": ["HSE06 single point, with a search for lower states, in our DFT code, 2 runs (96 to 97 atoms): 605 to 774 s each on 8 vCPUs (AMD EPYC).", "HSE06 relaxation, with a search for lower states, in our DFT code, 16 runs (96 to 97 atoms): 505 to 4,108 s each on 8 vCPUs (AMD EPYC, Intel Xeon).", "HSE06 band edges of the host in our DFT code (12 atoms): 17 s on 16 vCPUs (AMD EPYC).", "HSE06 relaxation of the host's own cell in our DFT code (12 atoms): 60 s on 8 vCPUs (Intel Xeon).", "HSE06 band edges of the host in our DFT code (12 atoms): 54 s on 8 vCPUs (Intel Xeon).", "DD-RSH-CAM single point, with a search for lower states, in our DFT code, 2 runs (96 to 97 atoms): 1,252 to 1,324 s each on 8 vCPUs (AMD EPYC).", "DD-RSH-CAM relaxation, with a search for lower states, in our DFT code, 14 runs (96 to 97 atoms): 1,147 to 22,990 s each on 8 vCPUs (AMD EPYC, Intel Xeon).", "DD-RSH-CAM band edges of the host in our DFT code (12 atoms): 31 s on 16 vCPUs (AMD EPYC).", "DD-RSH-CAM relaxation of the host's own cell in our DFT code (12 atoms): 119 s on 8 vCPUs (AMD EPYC).", "DD-RSH-CAM band edges of the host in our DFT code (12 atoms): 67 s on 8 vCPUs (AMD EPYC).", "HSE06 single point of a reference in our DFT code (2 atoms): 29 s on 8 vCPUs (AMD EPYC).", "r²SCAN single point, with a search for lower states, in our DFT code, 9 runs (96 to 97 atoms): 56 to 320 s each on 8 vCPUs (AMD EPYC, Intel Xeon).", "r²SCAN single point of a reference in our DFT code (2 atoms): 8 s on 8 vCPUs (AMD EPYC).", "G₀W₀ of the host in our DFT code (12 atoms): 27 s on 16 vCPUs (AMD EPYC).", "G₀W₀ of a doped supercell in our DFT code (97 atoms): 91 s on 16 vCPUs (AMD EPYC)."]}